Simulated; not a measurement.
{"property": "formation energy and charge levels of a defect in a 2D semiconductor or insulator", "host": "monolayer WS₂ (2H)", "formula": "WS2", "defect": "Nb on a site of W beside N on a site of S", "symbol": "Nb_W–N_S", "series": ["Atoms on a site of W, beside N on a site of S, in monolayer WS₂, with what is put in changing", "Monolayers with Nb on the site of a cation beside N on the site of an anion, with the host changing"], "method": "Plane-wave PAW DFT in our DFT code, on a free-standing monolayer that repeats only in its plane, with no symmetry and no vibrations. r²SCAN+rVV10 made 71 rough relaxations in a cell of 48 sites at one k-point, from different sites, remade bonds, random moves and net spins, and from the lowest neutral shapes among 120 relaxations in the learned potential PET-MAD and in another. r²SCAN+rVV10 relaxed the lowest few at each charge in the main cell of 108 sites at Γ, and HSE06, which has no dispersion here, relaxed the lowest few of those, and each charge's shape at the next. r²SCAN+rVV10 also tried HSE06's lowest. rev-vdW-DF2 relaxed only r²SCAN+rVV10's lowest, or failing that HSE06's. Each of these three functionals has its own lattice, which is held. Forces were brought under 0.025 eV/Å. The charges from −2 to +2 were tried. The screened hybrid is a single point on HSE06's structure. It is r²SCAN with a share of exact exchange that follows the sheet's calculated screening, from 7% at short range to 100% at long range. Spin–orbit coupling is only in the values that name it, which are single points with any moment along the normal. Each listed charge's lowest state in the main cell was tested by our DFT code's search for lower electronic states. A charged cell is corrected to a lone defect by our own form of the dielectric-slab correction (after Komsa and others, Phys. Rev. X 4, 031044), with r²SCAN+rVV10's static polarisabilities and the far atoms' potentials.", "lab_check_and_known_error": "This kind missed its lab check for levels, sites and ionisation energies, and passed it for the type of doping. The levels were measured by tunnelling in Mo and W dichalcogenides on substrates, while these sheets are free, and are themselves uncertain by 0.1 to 0.35 eV. With spin–orbit shifts added, HSE06's one-electron levels missed 21 measured depths by 0.30 eV on average (14% of the gap, against a mark of 10%), mostly by being shallower, and ordered 87% of clearly different pairs rightly. Its charge transition levels missed 12 by 0.29 eV (15%), the screened hybrid's by 0.27 (14%), and both ordered only 55% rightly. HSE06 had the measured type of doping in 24 of 26 cases, and the site, shape or spin in 10 of 14, some of them measured on thicker crystals, and two hosts' ionisation energies missed by 3% on average. Before doubtful measurements were set aside those were 25 of 29, 10 of 15 and, for three hosts, 6%. No formation energy was checked against a measurement. In r²SCAN+rVV10, and mostly in Mo and W dichalcogenides, a cell about twice as large moved formation energies and levels by 0.02 eV on average (under 1% of the mean energy or gap), though a shallow carrier's can move by 0.2. In that functional VASP repeated 49 formation energies to 0.02 eV on average (0.7% of their mean size), and 99 levels to under 0.01 eV (0.3% of the gap). In 59 cases from across this kind, a search with three times the starts found an HSE06 state that was over 0.1 eV lower (4% of a typical gap) at 10 of 195 charges, by up to 0.85 eV, though at none in a Mo or W dichalcogenide.", "definitions": "A defect counts as named while its guests stay near their sites and no other atom leaves its own by most of a bond. Other defects of the same atoms, such as swaps, weren't searched in full. Charge transition levels are thermodynamic, between the lowest shapes and spins found at each charge, and include the weakly screened energy of charging a sheet in vacuum. Of the band gaps, only the screened hybrid's and G₀W₀'s have that energy too, so a level just beyond another method's edge (a negative depth) can be inside a free sheet's gap. The screened hybrid's depths can be a few tenths of an eV too large, as its gap is mostly wider than G₀W₀'s and lacks spin–orbit coupling. A substrate or a dielectric would narrow the gap, and make donors and acceptors shallower. A carrier spreads over the cell if its mean weight on the outer half of the atoms is over 60% of that on all. A charge that is only such a carrier isn't counted, and a method that doesn't hold a charge has no value for its levels. A defect that is positive at mid-gap acts as a donor, and one that is negative as an acceptor, while a neutral one may still be a deep trap. There two charges are given where a level lies within 0.1 eV, and a neutral defect's spread carrier counts as given up. The screening length is 2π times the in-plane polarisability. One-electron levels are Kohn–Sham eigenvalues above that method's valence band, aligned by the far atoms with no charge correction. They're among the ten bands on either side of the last filled one, less those that spread over the cell. Without spin or spin–orbit coupling each holds two electrons. HSE06's solid reservoirs have r²SCAN+rVV10's cells, which are scaled to its own minimum unless they hold layers, chains or molecules. In a limit that is rich in one of the host's elements, the monolayer sets the other's, and no further compound is considered. A method in which the monolayer is unstable against its elements has no such limits. Heights count from the bent sheet, and nearest atoms are in Å from the defect's middle, with z along the normal. Moments are Hirshfeld's. A small v is a vacancy.", "notes": ["In r²SCAN+rVV10 the level to the charge +2 lies well inside the valence band, and isn't listed.", "At the charge +1, r²SCAN+rVV10 didn't hold a further hole at the defect."], "host_values": {"lattice_constants_Å": {"HSE06": [3.159], "r²SCAN+rVV10": [3.17], "rev-vdW-DF2": [3.173]}, "bonds_in_HSE06_Å": {"W–S": [2.4]}, "band_gap_eV": {"HSE06": 2.36, "screened hybrid": 2.93, "r²SCAN+rVV10": 1.97, "rev-vdW-DF2": 1.86, "r²SCAN+rVV10 with spin–orbit coupling": 1.71, "G₀W₀ from r²SCAN, on HSE06's structure": 2.7}, "valence_band_from_the_vacuum_eV": {"HSE06": -6.11, "screened hybrid": -6.43, "r²SCAN+rVV10": -5.95, "rev-vdW-DF2": -5.93, "r²SCAN+rVV10 with spin–orbit coupling": -5.72}, "static_screening_length_in_r²SCAN+rVV10_Å": 37.7, "formation_energy_eV_per_formula_unit": {"HSE06": -2.74, "r²SCAN+rVV10": -2.55, "rev-vdW-DF2": -2.49}}, "formation_energy_when_neutral_eV": {"from bcc Nb, N₂ gas, bcc W and α-S": {"HSE06": 1.15, "r²SCAN+rVV10": 0.69, "rev-vdW-DF2": 0.78}, "on the two limits": "They are lower bounds, since a guest's own compounds with the host's elements may form first, which can raise them by several eV.", "W-rich, with Nb from bcc Nb and N from N₂ gas": {"HSE06": -0.22, "r²SCAN+rVV10": -0.59, "rev-vdW-DF2": -0.46}, "S-rich, with Nb from bcc Nb and N from N₂ gas": {"HSE06": -1.59, "r²SCAN+rVV10": -1.86, "rev-vdW-DF2": -1.71}}, "energy_to_part_it_into_its_two_neutral_defects_eV": {"HSE06": 0.36, "r²SCAN+rVV10": 0.35, "rev-vdW-DF2": 0.36}, "charge_with_the_Fermi_level_at_mid_gap": {"HSE06": "-1", "screened hybrid": "-1", "r²SCAN+rVV10": "-1", "rev-vdW-DF2": "0 or -1"}, "charges_stable_within_the_gap": {"HSE06": [0, -1, -2], "screened hybrid": [0, -1, -2]}, "charge_transition_levels": [{"transition": "(0/-1)", "from_the_vacuum_eV": {"HSE06": -5.15, "screened hybrid": -5.15, "r²SCAN+rVV10": -5.07, "rev-vdW-DF2": -5.09, "r²SCAN+rVV10 with spin–orbit coupling": -5.06}, "above_the_valence_band_eV": {"HSE06": 0.96, "screened hybrid": 1.28, "r²SCAN+rVV10": 0.88, "rev-vdW-DF2": 0.84, "r²SCAN+rVV10 with spin–orbit coupling": 0.66}, "below_the_conduction_band_eV": {"HSE06": 1.4, "screened hybrid": 1.65, "r²SCAN+rVV10": 1.09, "rev-vdW-DF2": 1.03, "r²SCAN+rVV10 with spin–orbit coupling": 1.05}}, {"transition": "(-1/-2)", "from_the_vacuum_eV": {"HSE06": -4.0, "screened hybrid": -4.01, "r²SCAN+rVV10": -3.98, "rev-vdW-DF2": -4.04, "r²SCAN+rVV10 with spin–orbit coupling": -3.98}, "above_the_valence_band_eV": {"HSE06": 2.11, "screened hybrid": 2.42, "r²SCAN+rVV10": 1.97, "rev-vdW-DF2": 1.89, "r²SCAN+rVV10 with spin–orbit coupling": 1.75}, "below_the_conduction_band_eV": {"HSE06": 0.25, "screened hybrid": 0.51, "r²SCAN+rVV10": 0.0, "rev-vdW-DF2": -0.03, "r²SCAN+rVV10 with spin–orbit coupling": -0.04}}], "agreement_of_the_methods": "HSE06, r²SCAN+rVV10 and rev-vdW-DF2 agree on the sign of the formation energy from the elements, and span 0.46 eV, or 40% of the largest. HSE06, screened hybrid, r²SCAN+rVV10 and rev-vdW-DF2 agree on its charge at mid-gap, though a level lies close to there. From the vacuum, the 4 functionals' (0/-1) levels span 0.08 eV, or 3% of HSE06's gap. From the vacuum, the 4 functionals' (-1/-2) levels span 0.06 eV, or 3% of HSE06's gap.", "states": [{"charge": 0, "method": "HSE06", "net_spin_μB": 0, "structure": "One Nb lies 0.08 Å sideways from a site of W, with 1 N at 2.00 Å, 5 S at 2.46 (×4) and 2.51 Å and 6 W at 3.04 (×2), 3.20 (×2) and 3.25 (×2) Å. One N lies 0.65 Å inwards from a site of S, with 2 W at 1.98 Å and 1 Nb at 2.00 Å. The two sites are 2.40 Å apart. The Nb and the N are 2.00 Å apart.", "Bader_charges_e": ["Nb +1.82", "N -1.27"], "one_electron_levels_in_the_gap_eV": {"HSE06": ["0.77: empty, 39% on W, 37% on S, 14% on N, 9% on Nb"], "r²SCAN+rVV10 with spin–orbit coupling": ["0.30 (×2): empty"]}, "nearest_atoms": ["Nb 0.00 -0.89 -0.06", "N 0.00 0.89 0.85", "W 1.50 1.76 -0.10", "W -1.50 1.76 -0.10", "S -1.62 -1.88 1.51", "S 1.62 -1.88 1.52", "S 1.63 -1.91 -1.58", "S -1.63 -1.91 -1.59", "S 0.00 0.91 -1.81", "S 3.09 0.85 1.50", "S -3.09 0.85 1.49", "S -1.55 3.57 1.49", "S 1.55 3.57 1.49", "W 1.60 -3.71 -0.01", "W -1.60 -3.71 -0.02", "W -3.19 -0.98 -0.03", "W 3.19 -0.98 -0.03"], "next_states_found": [{"higher_by_eV": {"HSE06": 0.37}, "net_spin_μB": 2, "structure": "One Nb lies 0.08 Å sideways from a site of W, with 1 N at 2.01 Å, 5 S at 2.46 (×4) and 2.49 Å and 6 W at 3.07 (×2), 3.19 (×2) and 3.23 (×2) Å. One N lies 0.61 Å inwards from a site of S, with 1 Nb at 2.01 Å and 2 W at 2.01 Å. The two sites are 2.40 Å apart. The Nb and the N are 2.02 Å apart."}]}, {"charge": -1, "method": "HSE06", "net_spin_μB": 1, "structure": "One Nb lies 0.08 Å sideways from a site of W, with 1 N at 2.03 Å, 5 S at 2.46 (×4) and 2.49 Å and 6 W at 3.04 (×2), 3.18 (×2) and 3.24 (×2) Å. One N lies 0.60 Å inwards from a site of S, with 2 W at 1.99 Å and 1 Nb at 2.03 Å. The two sites are 2.40 Å apart. The Nb and the N are 2.02 Å apart.", "largest_moments_μB": ["N 0.29", "Nb 0.07", "W 0.06", "W 0.06"], "Bader_charges_e": ["Nb +1.80", "N -1.27"], "one_electron_levels_in_the_gap_eV": {"HSE06": ["0.41: up, filled, 42% on W, 37% on S, 11% on N, 10% on Nb", "1.16: down, empty, 37% on S, 36% on W, 20% on N, 7% on Nb"], "r²SCAN+rVV10 with spin–orbit coupling": ["0.27: filled", "0.60: empty"]}, "charge_correction_eV": 0.8, "nearest_atoms": ["Nb 0.00 -0.89 -0.07", "N 0.00 0.89 0.89", "W 1.50 1.75 -0.10", "W -1.50 1.75 -0.10", "S 1.60 -1.87 1.53", "S -1.59 -1.87 1.53", "S 1.62 -1.92 -1.60", "S -1.62 -1.91 -1.60", "S 0.00 0.90 -1.80", "S -3.09 0.85 1.50", "S 3.09 0.85 1.50", "S -1.55 3.55 1.50", "S 1.55 3.55 1.50", "W 1.59 -3.71 -0.02", "W -1.59 -3.71 -0.01", "W 3.17 -0.98 -0.04", "W -3.17 -0.98 -0.03"]}, {"charge": -2, "method": "HSE06", "net_spin_μB": 0, "structure": "One Nb lies 0.10 Å sideways from a site of W, with 1 N at 2.05 Å, 5 S at 2.46 (×4) and 2.47 Å and 6 W at 3.00 (×2), 3.16 (×2) and 3.25 (×2) Å. One N lies 0.56 Å inwards and 0.05 Å sideways from a site of S, with 2 W at 1.99 Å and 1 Nb at 2.05 Å. The two sites are 2.40 Å apart. The Nb and the N are 2.06 Å apart.", "Bader_charges_e": ["Nb +1.79", "N -1.33"], "one_electron_levels_in_the_gap_eV": {"HSE06": ["0.22 (×2): filled, 64% on W, 30% on S, 5% on Nb", "0.78: filled, 38% on W, 36% on S, 17% on N, 8% on Nb"], "r²SCAN+rVV10 with spin–orbit coupling": ["0.59 (×2): filled"]}, "charge_correction_eV": 3.2, "nearest_atoms": ["Nb 0.00 -0.89 -0.09", "N 0.00 0.89 0.94", "W -1.49 1.72 -0.10", "W 1.49 1.72 -0.10", "S 1.57 -1.87 1.53", "S -1.57 -1.87 1.53", "S -1.61 -1.93 -1.62", "S 1.61 -1.93 -1.62", "S 0.00 0.88 -1.81", "S 3.08 0.85 1.50", "S -3.08 0.85 1.50", "S -1.55 3.52 1.50", "S 1.55 3.53 1.50", "W 3.16 -0.99 -0.04", "W -3.16 -0.99 -0.04", "W 1.58 -3.73 -0.02", "W -1.58 -3.73 -0.02"]}], "run_times": ["r²SCAN+rVV10 single point in our DFT code (48 atoms): 13 s on 4 vCPUs (AMD EPYC).", "r²SCAN+rVV10 rough relaxations of the search, up to eight in turn, in our DFT code, 15 runs (48 atoms): 40 to 3,288 s each on 4 vCPUs (AMD EPYC, Intel Xeon).", "relaxations with a learned potential, and not DFT (48 atoms): 9 s on one shared H100.", "relaxations with the learned potential PET-MAD, and not DFT (48 atoms): 92 s on 16 vCPUs (Intel Xeon).", "r²SCAN+rVV10 single point in our DFT code, 5 runs (108 atoms): 25 to 91 s each on 16 vCPUs (AMD EPYC, Intel Xeon).", "r²SCAN+rVV10 relaxation in our DFT code, 9 runs (108 atoms): 61 to 251 s each on 16 vCPUs (AMD EPYC, Intel Xeon).", "HSE06 single point in our DFT code (108 atoms): 15 s on one H200.", "HSE06 relaxation in our DFT code, 4 runs (108 atoms): 15 to 23 s each on one H100.", "HSE06 search for a lower electronic state in our DFT code, 3 runs (108 atoms): 41 to 76 s each on one H100.", "r²SCAN+rVV10 search for a lower electronic state in our DFT code, 3 runs (108 atoms): 373 to 573 s each on 16 vCPUs (Intel Xeon).", "screened hybrid single point in our DFT code (108 atoms): 26 s on one H100.", "screened hybrid single point with a search for a lower electronic state in our DFT code, 3 runs (108 atoms): 47 to 92 s each on one H100.", "rev-vdW-DF2 single point in our DFT code (108 atoms): 22 s on 16 vCPUs (AMD EPYC).", "rev-vdW-DF2 relaxation with a search for a lower electronic state in our DFT code, 3 runs (108 atoms): 62 to 333 s each on 16 vCPUs (AMD EPYC, Intel Xeon).", "r²SCAN+rVV10 spin–orbit single point in our DFT code (108 atoms): 12 s on one H200.", "r²SCAN+rVV10 spin–orbit single point with a search for a lower electronic state in our DFT code, 3 runs (108 atoms): 18 to 36 s each on one H100."]}